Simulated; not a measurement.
{"formula": "La2IrAl3", "space_group": "P6_3/mmc", "property": "magnetic moments under pressure", "method": {"name": "r²SCAN, from cells of slightly less and more volume with the shape and atoms relaxed, at 0 K", "program": "dft", "known_error": "In our tests of r²SCAN on three strongly magnetic metals, the net moment's fall with pressure was within 12% of the measured one in two of them, but three times too small in YFe₂, and in 29 crystals whose d ln m/d ln V was 1 or more, another meta-GGA found no magnetic order in half, and typically differed by a factor of two in the rest."}, "notes": ["The values leave out spin–orbit coupling."], "caution": "The crystal's structure or ground state is in some doubt; see the notes after the results.", "values": {"log_moment_slope_with_log_volume": -10.4, "hydrostatic_bulk_modulus_GPa": 77.0}, "structure": {"cell": {"a": 5.814, "c": 8.687}, "sites": [["La", "4f", "1/3", "2/3", 0.0442], ["Ir", "2a", 0, 0, 0], ["Al", "6h", 0.8461, 0.6922, 0.25]], "relaxed_in": "r²SCAN", "starting_structure": "a calculated one from the Alexandria database"}, "ground_state": {"method": "r²SCAN", "program": "dft", "energy_above_hull_meV_per_atom": 20, "magnetic_order": "ferromagnetic", "kind_of_order_is_decided_in_this_method": false}, "notes_on_the_results": {"notes": ["With 2% less and more volume (steps of 0.02 in ln V), and the shape and atoms relaxed, in the same magnetic order, the pressure changes by +1.63 and −1.45 GPa, which is a bulk modulus of 77.0 GPa. Each 1% of volume changes a by 0.49% and c by 0.02%.", "The integral of the spin density's size, which is 0.05 μB per atom, changes by +18.10% when squeezed and by −23.64% when stretched, so d ln m/d ln V is −10.43. The net moment changes by +0.062 and −0.075 μB per formula unit.", "The remaining notes are on the crystal's structure and ground state.", "The magnetic order is undecided, since the lowest states are too close to rank with confidence. DFT often gives a metal weak moments that the real one lacks, so this one's may not be real."]}, "run_times": {"this_property": ["r²SCAN relaxation in a fixed cell, 7 runs (12 atoms, 486 k-points, spin-polarised): from 14 s (1 step) to 39 s (4 steps) on 16 vCPUs (AMD EPYC), summing to 3.3 min."]}}